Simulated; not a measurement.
{"material": "amorphous Ge₆Te₅₉Se₃₅", "nominal_atomic_percent": {"Ge": 6.0, "Se": 35.0, "Te": 59.0}, "how_its_cells_were_made": "A learned potential (a NEP) cooled 6 melts of about 100 atoms (starting temperature 1200 K) at 0.7 K/ps, under 0.3 GPa, and another, PET-MAD, annealed them. VASP, in r²SCAN+rVV10 without spin, then relaxed each glass's atoms and volume at 0 K. The melts were cooled under a load, which was chosen to bring six trial glasses near their measured densities. So fast a quench leaves more disorder than a real glass has, and the composition may really crystallise or unmix.", "cell": "Number 4 of 6. One cell's values scatter about the glass's.", "atoms_in_the_cell": {"Ge": 6, "Se": 35, "Te": 59}, "structure": {"method": "A learned potential's quench, last relaxed in r²SCAN+rVV10 by our DFT code.", "cubic_cell_side_angstrom": 15.011, "positions_angstrom": {"Ge": [[12.45, 11.74, 5.19], [14.84, 3.23, 6.63], [11.0, 4.76, 9.2], [11.0, 3.09, 5.91], [13.99, 4.91, 9.83], [11.51, 8.87, 4.45]], "Se": [[4.62, 2.63, 12.34], [2.75, 6.67, 7.66], [0.11, 11.18, 1.11], [14.68, 0.85, 6.86], [11.41, 0.82, 6.27], [9.51, 5.36, 10.96], [1.3, 3.55, 4.77], [8.3, 6.97, 9.74], [11.44, 7.34, 2.66], [13.02, 4.32, 5.62], [3.22, 8.22, 0.91], [9.9, 3.71, 3.89], [1.5, 2.05, 1.63], [12.56, 6.51, 8.75], [13.36, 2.9, 2.19], [13.71, 9.76, 4.77], [2.59, 14.81, 14.11], [0.97, 12.26, 6.07], [12.48, 3.05, 9.88], [10.39, 11.01, 4.28], [5.69, 9.03, 9.2], [11.3, 11.42, 13.84], [9.7, 0.96, 10.87], [10.42, 7.64, 6.22], [0.87, 4.23, 8.54], [11.48, 0.11, 12.39], [8.24, 0.47, 3.69], [6.62, 13.56, 11.75], [4.09, 6.24, 10.99], [4.81, 5.21, 4.72], [4.89, 7.34, 12.94], [12.54, 12.17, 7.55], [14.79, 5.61, 11.92], [6.75, 4.48, 5.83], [9.55, 4.17, 7.44]], "Te": [[4.09, 11.19, 9.21], [13.71, 8.28, 11.98], [6.77, 12.22, 6.3], [6.12, 4.76, 8.35], [5.89, 14.71, 13.98], [0.41, 1.28, 10.89], [11.58, 7.28, 13.53], [5.28, 14.13, 2.51], [3.54, 3.22, 5.92], [14.76, 12.49, 13.93], [5.0, 7.79, 7.06], [8.08, 9.65, 12.53], [7.05, 10.58, 0.56], [3.74, 14.91, 5.44], [13.34, 14.35, 10.9], [1.87, 8.68, 10.19], [2.23, 7.92, 3.76], [5.49, 9.77, 2.74], [9.97, 9.01, 10.47], [13.53, 14.67, 0.11], [11.7, 13.23, 1.71], [0.67, 6.06, 2.37], [7.02, 2.23, 9.03], [3.55, 12.05, 5.77], [0.99, 7.95, 6.27], [11.82, 9.33, 0.39], [3.75, 5.28, 0.53], [14.78, 10.11, 9.1], [4.27, 11.6, 12.08], [0.91, 12.6, 8.63], [8.16, 8.69, 5.81], [13.4, 13.8, 3.84], [9.77, 5.23, 0.26], [3.95, 2.59, 1.35], [8.73, 12.3, 12.72], [5.83, 13.4, 8.6], [1.93, 9.98, 12.64], [8.67, 10.71, 8.5], [11.12, 3.37, 13.71], [0.95, 7.52, 0.03], [0.77, 1.93, 14.11], [2.13, 0.66, 7.63], [7.21, 6.31, 13.49], [4.72, 1.24, 10.2], [2.26, 14.3, 11.65], [1.2, 12.75, 2.77], [9.06, 14.55, 5.99], [7.95, 13.26, 2.28], [8.52, 2.35, 12.66], [3.8, 12.0, 1.5], [2.71, 4.27, 11.9], [10.33, 12.88, 8.64], [12.41, 10.88, 11.58], [6.55, 4.93, 0.81], [13.78, 4.12, 14.9], [9.13, 8.68, 1.68], [11.05, 1.91, 2.48], [8.44, 0.44, 14.77], [7.25, 7.35, 3.5]]}}, "density": {"method": "The volume that VASP's r²SCAN+rVV10 gave after the learned potential's quench.", "known_error": "It was about 4% under the measured density in 32 chalcogenide glasses and films.", "g_per_cm3": 5.27}, "thermal_conductivity": {"method": "Calculated by the harmonic theory of Allen and Feldman, in r²SCAN+rVV10 without spin, by our plane-wave PAW DFT code. That relaxed the cell's atoms again at its volume, to 0.003 eV/Å, and found its force constants by perturbation theory, at 300 eV and Γ. They were interpolated to 4×4×4 wavevectors. The long-ranged forces of the Born charges are left out in this cell, where the filled and empty levels at that k-point, which may be a defect's, lie within 0.5 eV, and the levels there are smeared by 0.05 eV. A mode's diffusivity sums its couplings to the others by the heat flux, and we gave that sum's delta function a Gaussian's standard deviation of 0.28 meV, which is four spacings of the lower half of the modes. The modes have Bose–Einstein statistics, and the structure is frozen at every temperature. Anharmonicity, the long free paths of sound waves, any electrons' heat and a film's interfaces are left out.", "known_error": "It usually reads low, and it failed its check on changes. For about 35 chalcogenide glasses and films at room temperature, it gave a median of about 0.75 of the measured value, and 0.6 to 1.15 for eight in ten. Most bulk selenides read about 0.7, as did Ge₂Sb₂Te₅, the best-measured film, while one laboratory's films and two Te-rich glasses mostly read high. It followed the changes among bulk Ge–Ga–Se glasses, but among like tellurides it did worse than assuming none. Other temperatures are unchecked, and many such glasses soften or crystallise below 600 K.", "cautions": ["Some of these results are doubtful; see the notes after them."], "at_300_k_w_per_m_k": 0.144, "along_x_y_and_z_at_300_k_w_per_m_k": [0.174, 0.126, 0.132], "by_temperature_w_per_m_k": {"100 K": 0.137, "150 K": 0.141, "200 K": 0.143, "250 K": 0.144, "300 K": 0.144, "400 K": 0.145, "500 K": 0.145, "600 K": 0.145}, "notes_on_the_results": {"cautions": ["In this cell, some interpolated modes away from Γ are imaginary, and are left out."]}}, "run_times": ["r²SCAN+rVV10 relaxation, perturbation theory and Allen–Feldman sums in our DFT code (100 atoms): 3,131 s on 16 vCPUs (AMD EPYC)."]}